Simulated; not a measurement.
{"formula": "BaAl2(P2O7)2", "space_group": "P-1", "property": "point defect", "of": {"defect": "La on Ba's site"}, "method": {"name": "r²SCAN supercell at one k-point, searched from several starting structures in PBEsol, corrected for its size, and set against HSE06's band edges", "program": "VASP 6.6.1, with our DFT code for the band edges and the permittivity, and pydefect 0.10.1 for the correction"}, "notes": ["Charges from +1 to −3 were calculated, in a supercell of 84 atoms whose images lie 9.6 Å apart. There, at one mean-value k-point, away from Γ, VASP relaxed 22 defect structures with PBEsol, and then, with r²SCAN, the best at each charge that the defect held. A relaxation stops, often at its first step in the second functional, once it is predicted to gain under 4 meV more in the first or 8 meV in the second, and that gain is counted. One that runs out of steps may have up to 50 meV left. The size correction (after Kumagai and Oba) uses a static permittivity of 5.5 to 7.7 by axis.", "This La has its usual valence at a charge of +1, so at −1 and −3 the last electrons may be trapped on the host's atoms beside it. Only the nearest neighbours are listed, so longer bonds may be left out.", "The remaining notes are on the crystal's structure and ground state.", "The gap in r²SCAN is typically 20 to 30% too narrow, by our tests."], "caution": "Some of these results are doubtful; see the notes after them.", "values": {"stable_charges": null, "transition_levels": null}, "structure": {"cell": {"a": 6.041, "b": 6.088, "c": 7.778, "alpha": 96.59, "beta": 102.3, "gamma": 104.67}, "sites": [["Ba", "1a", 0, 0, 0], ["Al", "2i", 0.3775, 0.6907, 0.2293], ["P", "2i", 0.1808, 0.4648, 0.8073], ["P", "2i", 0.4881, 0.2444, 0.3372], ["O", "2i", 0.0747, 0.6762, 0.2627], ["O", "2i", 0.2259, 0.6382, 0.9772], ["O", "2i", 0.2464, 0.6144, 0.6593], ["O", "2i", 0.3238, 0.3692, 0.2371], ["O", "2i", 0.3328, 0.3001, 0.8288], ["O", "2i", 0.4293, 0.0077, 0.2225], ["O", "2i", 0.4789, 0.2409, 0.5271]], "relaxed_in": "r²SCAN", "starting_structure": "a guess, made by putting other elements into another crystal's structure, and relaxing or resizing it with learned potentials"}, "ground_state": {"method": "r²SCAN", "program": "our DFT code", "energy_above_hull_meV_per_atom": 0, "magnetic_order": "none"}, "notes_on_the_results": {"notes": ["The band edges are HSE06's, by our DFT code, 7.5 eV apart. Aligned by the mean electrostatic potential, HSE06's valence-band top lies 0.88 eV below r²SCAN's, and its conduction-band bottom 0.27 eV above r²SCAN's, whose gap is 6.32 eV with the supercell's settings. Unless it is said below, a deep level stays put while those edges move, so its depth changes by that edge's shift.", "The defect's levels aren't settled, since at a charge of 0 a run didn't finish or didn't settle.", "The study goes on without counting those runs of the defect, so none of the numbers below is settled. As the Fermi level rises through the gap, the defect's charge goes from +1 to −1, then −3. (+1/−1) lies 5.38 eV above the valence-band top and 2.10 eV below the conduction-band bottom. It takes more than one electron at once (negative U), and there the charge 0 lies 0.12 eV higher. (−1/−3) lies 6.02 eV above the valence-band top and 1.46 eV below the conduction-band bottom. It takes more than one electron at once (negative U), and there the charge −2 lies 0.75 eV higher. A missing state could only deepen the donor level.", "At a charge of +1, it has 10 O at 2.62 to 2.95 Å, where Ba had 10 O at 2.75 to 3.04 Å. At a charge of −1, it has 10 O at 2.51 to 3.10 Å and 1 P at 2.72 Å, where Ba had 10 O at 2.75 to 3.04 Å, and one P atom has moved 1.1 Å off its site. At a charge of −3, it has 10 O at 2.55 to 3.13 Å and 2 P at 2.79 Å, where Ba had 10 O at 2.75 to 3.04 Å, and 2 P atoms have moved 1.1 Å off their sites.", "Formation energy, not settled: 1.22 eV with the Fermi level in mid-gap (−2.52 eV at the valence-band top and −2.16 eV at the conduction-band bottom), under the conditions of growth that favour the defect most, with chemical potentials, counted from the elements at 0 K, of −6.95 eV for La and −5.90 eV for Ba, in equilibrium with elemental P, solid AlPO₄ from the Materials Project, solid AlP₃O₉ from the Materials Project and solid LaPO₄ from the Materials Project. Where the energy is below zero, the defect would form until it had moved the Fermi level.", "At a charge of −1 the defect can capture a hole from the valence-band top, which frees 5.26 eV. Its luminescence isn't settled, since its levels aren't, so these numbers are only for information. The atoms then move, by 11.6 amu^½ Å in mass-weighted distance, and give 3.01 eV to phonons, so the emission peaks at 2.25 eV. Of that relaxation, 0.40 eV is the correction for the cell's size, mostly for the ions' polarisation beyond it. The motion and its forces are only those within the cell. By the forces that set off that motion, the phonons' mean energy is 47 meV, and so the Huang–Rhys factor is 64. That makes the band 0.88 eV wide at half its height in the cold, and 1.04 eV at 300 K. The two states' parabolas cross 0.42 eV up, which is the classical barrier to capture without light. Any error in HSE06's gap passes into these energies. This capture is at the level (0/−1), 5.26 eV above the valence-band top and 2.22 eV below the conduction-band bottom. That isn't among the levels above, since the state at a charge of 0 misses being stable by 0.12 eV where it comes nearest. In that state, with one unpaired electron and 94% of the atoms' spin on one La, it has 10 O at 2.69 to 3.01 Å, where Ba had 10 O at 2.75 to 3.04 Å.", "At a charge of 0 and −3 at least one starting structure didn't settle, or rearranged the whole cell, and is left out. Where La has a partly filled d or f shell, its levels are less sure, since r²SCAN misplaces such a shell."], "on_the_method": {"known_error": "Twenty donors' levels were 0.15 eV from measured ones on average, but the seven deeper than 0.1 eV were 0.4 off and the worst 1.4; formation energies were 0.5 eV off for Schottky and Frenkel pairs, nearly all in halides, and a like calculation of neutral oxygen vacancies was 0.8 eV off."}}, "run_times": {"this_property": ["Our DFT code, r²SCAN single point (21 atoms, 45 k-points): 14 s on 4 vCPUs (AMD EPYC).", "Our DFT code, HSE06 single point with band energies (21 atoms, 18 k-points, bands at 2 k-points): 75 s on 16 vCPUs (AMD EPYC).", "Our DFT code, r²SCAN single point with band energies (21 atoms, 80 k-points, bands at 4 k-points): 8 s on 16 vCPUs (AMD EPYC).", "Our DFT code, r²SCAN DFPT Γ-point phonons, permittivity and Born charges with their ground state (21 atoms, 45 k-points, further k-points of its own for the field's response): 46 s on 16 vCPUs (AMD EPYC).", "pydefect, finite-size charge corrections, 24 runs: 2 to 4 s each on 4 vCPUs, summing to 56 s.", "Its runs, timed or not, include those on the perfect crystal, and any on an element, but not those behind its hull of competing phases."]}}